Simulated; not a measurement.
{"step": "CH3COH* → CH3CO* + H*", "face": "Rh(111)", "about": "Part of a network of reactions for the thermal atomic layer deposition of Rh on itself. The slab was cut from the crystal at rev-vdW-DF2's lattice (a = 3.811 Å), and is 6.6 Å thick, with its lowest 50% of atoms held. In rev-vdW-DF2's tests of this slab with Cl, CO and an adatom, a finer k-mesh than the energies' moved an energy of adsorption by up to 0.01 eV (0.6%), a wider cell (where the site was the same) by 0.04 eV (2.1%), and more held layers by 0.06 eV (3.0%), where the percentages are of those energies' mean size. The clean slab has no moment in rev-vdW-DF2, but r²SCAN+rVV10 has a magnetic state that is 3 meV an atom lower, which isn't used.", "method": "Plane-wave PAW DFT in our DFT code. rev-vdW-DF2 made the structures and vibrations, from starts that learned potentials proposed, and r²SCAN+rVV10, optB88-vdW and RPBE are single points on those structures. optB88-vdW is close kin to rev-vdW-DF2, so their agreement shows little, and RPBE has no dispersion, so it binds large fragments too weakly. A star marks what is adsorbed. Each fragment is alone in its cell on a clean face, where a film that grows is crowded and rough. Energies are electronic, with no zero-point energy unless they say so. The slab is Rh64, with its lowest 32 atoms held, in a cell of 1.01 nm² by 22.5 Å, with a dipole correction. Its k-mesh is 2×2 shifted for structures and 3×3 shifted for energies, which are extrapolated from a Gaussian smearing of 0.2 eV. Each energy had a search for lower electronic states. rev-vdW-DF2's also tested for a magnet, and the other methods have spin only where it found one. Wavenumbers are with the slab held still, so by the reduced mass the stretch of a bond to one of its atoms is too low, by up to about half where that atom is much the lighter. Reactants and products are each at their lowest found, and apart, from runs that aren't among those timed here. Atoms count as bonded within 1.22 times the sum of their covalent radii plus 0.1 Å, and hollows of different stacking aren't told apart.", "search": "The learned potential PET-MAD began 18 scans and 40 guesses with the bonds half made, and refined the lowest, which it also tried at 24 other places. Another learned potential climbed from 32 copies of the lowest tops. DFT tried 4 of the lowest paths, and a lower one may exist. Moves between sites and conformers are taken to be faster than the step. One calculator jumped between all these structures, which is the likely cause of any warning on its trajectory's energy.", "known_errors": ["Against 15 barriers of small molecules on Ru, Rh, Ir and NiAl, derived from measurements (three are those of functionals that match molecular beams, one of them RPBE), the mean absolute error was 0.41 eV (46% of the mean size) in rev-vdW-DF2, 0.50 (55%) in r²SCAN+rVV10, 0.35 (39%) in optB88-vdW and 0.16 (18%) in RPBE. On average rev-vdW-DF2 put the 7 from the gas 0.56 eV (77%) too low, the 5 splittings on the surface 0.29 eV (31%) too low and the 3 recombinations 0.28 eV (22%) too high. In rev-vdW-DF2, 29 differences between them of over 0.2 eV (0.87 on average) were 58% off, and 86% had the right sign. So rev-vdW-DF2 missed our pass mark (0.2 eV and 25%, with differences under 50% off and 85% right in sign). RPBE met it. Trends between faces are barely tested. No measured case had a halogen, a precursor or a large ligand, or was on Mo or a silicide.", "A random 162 steps were searched again on PET-MAD alone, about three times as hard and from another seed. In rev-vdW-DF2 its top was over 0.1 eV lower (about 14% of a typical barrier) in 24, and that much higher in 11. Only 10 of the lower ones were converged saddles that lead to the products, and those were at most 0.5 eV lower.", "As a test of the program alone, VASP made r²SCAN+rVV10 single points on the same structures for 1099 steps of smaller fragments without spin. Its barriers differed from our DFT code's by a mean 0.004 eV (0.6% of their mean size), and by at most 0.03."], "outcome": "The top is a saddle that was converged on DFT's forces, with a negative curvature along its mode. DFT relaxations from its two sides gave the structures before and after it. Those could stop at 0.05 eV/Å, so either may be a shelf and no true minimum.", "top_above_the_reactants_eV": {"rev-vdW-DF2": 0.46, "r²SCAN+rVV10": 0.5, "optB88-vdW": 0.49, "RPBE": 0.53, "range": "0.07 eV, 14% of their mean size (0.04 eV without RPBE)"}, "reaction_energy_eV": {"rev-vdW-DF2": -0.59, "r²SCAN+rVV10": -0.71, "optB88-vdW": -0.57, "RPBE": -0.47, "range": "0.24 eV, 41% of their mean size (0.14 eV without RPBE)", "signs": "agree"}, "rates": {"about": "By transition-state theory, at kT/h over the highest in free energy of the top and the two sides, with no tunnelling, diffusion or count of equivalent paths. Where two fragments meet, a constant is per site, and is to be multiplied by both coverages. The adsorbate's atoms vibrate harmonically on a rigid slab, with imaginary modes and those under 50 cm⁻¹ raised to that, which understates the entropy of what is loosely bound.", "°C": [200, 300, 400], "forward": {"rev-vdW-DF2_zero_point_change_to_the_top_eV": -0.21, "rev-vdW-DF2_prefactor_over_the_top_at_300_°C_per_s": "6.1e+12", "log10_rate_constant_per_s": {"rev-vdW-DF2": [10.0, 10.5, 10.9], "r²SCAN+rVV10": [9.6, 10.2, 10.7], "optB88-vdW": [9.7, 10.3, 10.7], "RPBE": [9.3, 10.0, 10.4], "range": [0.7, 0.5, 0.5], "range_without_RPBE": [0.4, 0.3, 0.2]}}, "backward": {"rev-vdW-DF2_zero_point_change_to_the_top_eV": -0.08, "rev-vdW-DF2_prefactor_over_the_top_at_300_°C_per_s": "2.9e+13", "log10_rate_constant_per_s": {"rev-vdW-DF2": [3.0, 4.9, 6.2], "r²SCAN+rVV10": [1.4, 3.6, 5.1], "optB88-vdW": [3.0, 4.9, 6.2], "RPBE": [3.6, 5.4, 6.7], "range": [2.2, 1.8, 1.6], "range_without_RPBE": [1.6, 1.3, 1.1]}}}, "in_rev-vdW-DF2": {"apart": {"CH3COH*": "C to 1 Rh", "CH3CO*": "C to 1 Rh; O to 1 Rh", "H*": "H to 3 Rh"}, "along_the_path": {"before": {"eV_against_the_top_on_the_structures_mesh": -0.46, "parting_O6–H7_Å": 1.0, "bonded": "C to 1 Rh"}, "top": {"eV_against_the_top_on_the_structures_mesh": 0.0, "parting_O6–H7_Å": 1.4, "bonded": "C to 1 Rh; H to 2 Rh"}, "after": {"eV_against_the_top_on_the_structures_mesh": -0.91, "parting_O6–H7_Å": 2.47, "bonded": "C to 1 Rh; O to 1 Rh; H to 3 Rh"}}, "at_the_top": {"bonds_to_the_slab_Å": {"C5–Rh(s)": [1.96], "H7–Rh(s)": [1.93, 1.95]}, "own_bonds_Å": {"C1–H2": 1.1, "C1–H3": 1.1, "C1–H4": 1.1, "C1–C5": 1.5, "C5–O6": 1.26}, "bader_charge_e": -0.0, "bader_charges_e": {"C1": 0.01, "H2": 0.05, "H3": 0.04, "H4": 0.04, "C5": 0.7, "O6": -1.03, "H7": 0.18}, "work_function_eV": {"clean": 5.43, "with_it": 5.08}, "d_band_centre_of_the_bonded_atoms_when_clean_eV": -1.77, "largest_move_of_a_slab_atom_Å": 0.18, "wavenumbers_cm-1": "1189i 43 60 93 100 239 355 419 499 591 863 945 958 1104 1314 1382 1395 1462 2929 2997 3025", "structure_Å": "C1 0.00 0.00 3.11; H2 -0.90 0.62 2.96; H3 0.02 -0.39 4.14; H4 0.87 0.65 2.93; C5 -0.01 -1.12 2.11; O6 -0.01 -2.30 2.56; H7 -0.01 -3.09 1.40; Rh(s) 0.00 -0.81 0.18; Rh(s) 1.36 -3.18 0.02; Rh(s) -1.36 -3.18 0.02"}}, "run_times": ["a search for a fragment's poses with the learned potential PET-MAD (71 atoms): 386 s on 16 vCPUs (AMD EPYC).", "a search for a step's saddles with the learned potential PET-MAD (71 atoms): 565 s on 16 vCPUs (AMD EPYC).", "rev-vdW-DF2 search for a saddle and its ends in our DFT code, with the learned potential PET-MAD choosing the steps, 2 runs (71 atoms): 577 to 1,228 s each on 16 vCPUs (AMD EPYC).", "rev-vdW-DF2 relaxation of a slab in our DFT code (64 atoms): 27 s on 16 vCPUs (AMD EPYC).", "rev-vdW-DF2 single point on a slab in our DFT code, with a search for lower electronic states, 3 runs (64 to 71 atoms): 21 to 370 s each on 16 vCPUs (AMD EPYC).", "r²SCAN+rVV10 single point on a slab in our DFT code, with a search for lower electronic states, 2 runs (64 to 71 atoms): 103 to 236 s each on 16 vCPUs (AMD EPYC).", "optB88-vdW single point on a slab in our DFT code, with a search for lower electronic states, 2 runs (64 to 71 atoms): 43 to 96 s each on 16 vCPUs (AMD EPYC).", "RPBE single point on a slab in our DFT code, with a search for lower electronic states, 2 runs (64 to 71 atoms): 26 to 67 s each on 16 vCPUs (AMD EPYC).", "searches for saddles and their ends with a learned potential, and not DFT (71 atoms): 16 s on one shared H100.", "rev-vdW-DF2 force constants of an adsorbate by finite differences in our DFT code, 2 runs (71 atoms): 344 to 512 s each on 16 vCPUs (AMD EPYC)."]}